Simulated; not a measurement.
{"property": "capture of carriers at a defect's level", "host": "zinc-blende ZnTe", "formula": "ZnTe", "space_group": "F-43m", "defect": "Co on a site of Zn", "symbol": "Co_Zn", "level": "(0/-1)", "series": ["Capture at the levels of Co_Zn in zinc-blende ZnTe", "Capture at the (0/-1) level of Co_Zn in zinc-blende ZnTe, alone and with a neighbouring defect", "Capture at the (0/-1) level of defects on a site of Zn in zinc-blende ZnTe", "Capture at the (0/-1) level of Co on a cation's site, in several hosts"], "method": "Every value is calculated by DFT, and not measured, in our plane-wave PAW DFT code. Each is under its method's name: the screened hybrid HSE06; DD-r²SCAN, which is r²SCAN with a share of 1/ε∞ = 0.127 of unscreened exact exchange; the middle-range hybrid HISS; or plain r²SCAN, whose gap is too narrow. The cell has 216 sites, on r²SCAN's lattice, with one mean-value k-point and smooth cutoffs centred on 390 eV (HSE06 and HISS) and 540 eV (DD-r²SCAN and r²SCAN). The defect's runs and the band edges take large frozen cores for Te. Each charge's start came from a search of many sites, shapes and spins in r²SCAN and HSE06. HSE06 relaxed those starts. To find two states that a downhill path joins, one charge's structure is then given the other charge and relaxed. Each method relaxed both states at those spins, and followed each along the line through the minima, with closed shells kept unpolarised. Lower electronic states were searched for at both minima's structures, and not at the other points. The points take a looser SCF tolerance than the default, which moved a test's energy by under 0.2 meV. Where the carrier leaves its orbital on the defect, the difference of the two curves is extended as a straight line. Levels have Kumagai and Oba's correction (Phys. Rev. B 89, 195205), and count from that method's own band edges. The ions beyond the cell are added, as a second vibration that a point charge displaces, to the relaxation energies, Huang–Rhys factors, light, barriers and cross-sections. Cross-sections follow Alkauskas, Yan and Van de Walle (Phys. Rev. B 90, 075202), on each method's anharmonic curves. All take HSE06's electron–phonon coupling with the bands within 26 meV of the edge, uncorrected for the cell's charge, and a point charge's Sommerfeld factor at HSE06's harmonic mean mass. That analysis is by our own code. There is no spin–orbit coupling, dispersion term, vibrational entropy or narrowing of the gap by vibrations.", "lab_check": {"result": "This kind missed most of the marks that were set before it was compared with measurements. Only its levels passed. The figures are HSE06's, mostly for Si, Ge and GaN, and no gate oxide or silicon nitride was checked.", "levels": "Passed in HSE06 and DD-r²SCAN, and missed in the other two. 55 of 57 were found, and missed by 0.13 eV on average (10% of the gap), and by up to 0.67. DD-r²SCAN's missed by 0.13, HISS's by 0.18 and r²SCAN's by 0.28. Differences within a host missed by 0.14 eV, which is 90% of their mean size, though those over 0.2 eV had the right sign in 93% of pairs. The only three in oxides (Ga₂O₃ and ZnO) were all about 0.4 eV too shallow (34 to 71% of their depth). HSE06's gaps of GaN and AlN are 8% too narrow, and the other hybrids' 5 to 16% too wide. Oxides' gaps may be further off.", "relaxation_energies": "Missed. 20 were too large by 0.17 eV on average (53% of the measured mean), as an offset and not a factor, and the other hybrids' were larger still. In GaN about 0.07 eV of that comes from how the measured ones are defined. Changes within a host were good to 28%, and those over 0.1 eV had the right sign in 96% of pairs. Ten phonon energies were 37% too low, largely as they leave out the ions beyond the cell.", "light": "Missed. All 16 energies were too low, by 0.45 eV on average (17%; DD-r²SCAN's missed by 12% and HISS's by 11%) and by up to 1.3 in ZnO, though changes over 0.2 eV within a host all had the right sign. Ten widths in GaN were within 11% on average, but their order was unreliable.", "cross_sections": "Missed badly. 30 of 44 got a value. The 16 that release under three times their relaxation energy were off by a median factor of 10, and by up to 10⁵. The other 14 were off by a median factor of about 6,000, and by up to 10¹⁰ or more, nearly all too low, as were all 7 at attractive centres.", "barriers": "Missed. The cross-sections' own had a value for only 11, which missed by 0.02 eV on average, or as much as their size. Of the 16 classical barriers on the curves, 8 were under 0.1 eV, and the rest were 0.12 to 2.3 eV. So a high barrier or a small cross-section here doesn't show that the real capture is slow."}, "known_error": "A random sample, of 69 levels of 25 defects, was repeated in HSE06 in a cell about twice as large, at one k-point. In gaps over 2 eV the levels moved by 0.3% of the gap on average, the relaxation energies by 1.5% of their mean and the barriers by 5% of theirs. In narrower gaps those were 1.3%, 7% and 27%, the last mostly in a few cases. Cross-sections typically moved under twofold, but at worst by over 10⁵ (in Ge). By the later, fuller set of those repeats, about one in nine distances between the minima, and one in seven Huang–Rhys factors, moved by 10% or more. Searching 26 crossings in all coordinates changed their barriers by about 20% of their mean, and lowered 5 by over 0.1 eV. In a small cell, VASP's HSE06 repeated 172 sums of the two relaxation energies to 0.3% of their mean in the wider gaps, and to 0.5% in the narrower. In one more it ended in another electronic state, and was 55% higher. A barrier that rests on an extended curve is rough. Searching 47 defects again, with three times the random moves, found a state that was over 0.1 eV lower at 5 of their 154 stable charges (3%), all in oxides.", "definitions": "Q is the mass-weighted distance along the straight line from the higher charge's minimum (x = 0) to the lower's (x = 1). A charge's relaxation energy is its energy at the other's structure above its own minimum. Its phonon energy is from the cell's curvature along Q about that minimum, and its Huang–Rhys factor counts the phonons in its relaxation. A barrier on the curves is the least classical energy at which the two states meet, with the carrier at its band's edge. Tunnelling or a crossing off the line can make a real activation energy far lower, and a repulsive centre's field adds to it. Marcus's is (released − λ)²/4λ, for the mean relaxation energy λ, where the two are within twofold. A capture is inverted if it releases more than the final charge's relaxation energy. Light's energies are vertical ones, between the level and that band's edge. They're given where they lie in the gap and both charges keep the carrier on the defect, and don't show that it glows. A width is at half height, for a Gaussian. It takes one vibration along the line for all those in the cell, and so is narrower than they would give wherever soft and stiff ones both take part. A cross-section is for direct capture by many phonons alone, into one final structure, and is the coefficient over √(3kT/m), with the density-of-states mass. It leaves out capture through excited or hydrogen-like states, other vibrations, Auger capture and light, so a real one can be far larger. The carrier is taken to be in its band, though many oxides trap holes by themselves. A host's atom between the sites, with an empty site beside it, has sometimes just swung aside by about 1 Å, with its bonds whole. A small v is a vacancy.", "band_gap_eV": {"HSE06": 2.24, "DD-r²SCAN": 2.49, "HISS": 2.63, "r²SCAN": 1.8}, "level_above_valence_band_eV": {"HSE06": 1.6, "DD-r²SCAN": 1.63, "HISS": 1.73, "r²SCAN": 1.18}, "distance_between_the_minima_u½Å": {"HSE06": 2.83, "DD-r²SCAN": 2.7, "HISS": 2.55, "r²SCAN": 2.77}, "longest_move_of_an_atom_Å": {"HSE06": 0.14, "DD-r²SCAN": 0.13, "HISS": 0.12, "r²SCAN": 0.14}, "part_of_each_relaxation_energy_from_ions_beyond_the_cell_eV": 0.04, "states": [{"charge": 0, "net_spin_μB": 3, "structure_in_HSE06": "One Co lies on a 4-fold site of Zn, with 4 Te at 2.63 Å.", "relaxation_energy_eV": {"HSE06": 0.17, "DD-r²SCAN": 0.16, "HISS": 0.16, "r²SCAN": 0.16}, "phonon_energy_meV": {"HSE06": 12, "DD-r²SCAN": 12, "HISS": 13, "r²SCAN": 11}, "Huang_Rhys_factor": {"HSE06": 13.0, "DD-r²SCAN": 12.0, "HISS": 11.0, "r²SCAN": 12.0}}, {"charge": -1, "net_spin_μB": 2, "structure_in_HSE06": "One Co lies on a 4-fold site of Zn, with 4 Te at 2.58 to 2.61 Å.", "relaxation_energy_eV": {"HSE06": 0.16, "DD-r²SCAN": 0.16, "HISS": 0.16, "r²SCAN": 0.15}, "phonon_energy_meV": {"HSE06": 11, "DD-r²SCAN": 12, "HISS": 13, "r²SCAN": 11}, "Huang_Rhys_factor": {"HSE06": 12.0, "DD-r²SCAN": 12.0, "HISS": 11.0, "r²SCAN": 11.0}}], "electron_capture": {"reaction": "Co_Zn(0) + e⁻ → Co_Zn(-1)", "centre": "neutral", "energy_released_eV": {"HSE06": 0.65, "DD-r²SCAN": 0.86, "HISS": 0.9, "r²SCAN": 0.62}, "barrier_rests_on_an_extended_curve_in": "HSE06, DD-r²SCAN, HISS and r²SCAN", "Marcus's_barrier_eV": {"HSE06": 0.36, "DD-r²SCAN": 0.76, "HISS": 0.85, "r²SCAN": 0.36}, "emitted_light_eV": {"HSE06": 0.49, "DD-r²SCAN": 0.7, "HISS": 0.74, "r²SCAN": 0.47}, "its_width_at_0_K_eV": {"HSE06": 0.11, "DD-r²SCAN": 0.11, "HISS": 0.11, "r²SCAN": 0.11}, "absorbed_light_that_frees_the_carrier_eV": {"HSE06": 0.81, "DD-r²SCAN": 1.02, "HISS": 1.06, "r²SCAN": 0.78}, "doubts_on_the_cross_section": "In HSE06 the capture releases over three times its relaxation energy, where one vibration gives far too little, and other routes usually take over.", "direct_multiphonon_cross_section_at_300_K_cm²": {"HSE06": 1.1e-20, "DD-r²SCAN": "under 1e-24", "HISS": "under 1e-24", "r²SCAN": 1.5e-20}, "in_HSE06": {"coupling_eV_per_u½Å": 0.0041, "coupling_taken_at": "Co_Zn(-1)", "Sommerfeld_factor_at_300_K": 1.0, "coefficient_at_300_K_cm³_per_s": 3.7e-13, "cross_section_cm²": {"150 K": 1.6e-23, "450 K": 3.1e-19}, "its_activation_energy_near_300_K_eV": 0.24}}, "hole_capture": {"reaction": "Co_Zn(-1) + h⁺ → Co_Zn(0)", "centre": "attractive", "energy_released_eV": {"HSE06": 1.6, "DD-r²SCAN": 1.63, "HISS": 1.73, "r²SCAN": 1.18}, "barrier_on_the_curves_eV": {"HSE06": "over 2.5", "DD-r²SCAN": "over 2.5", "HISS": "over 2.5"}, "Marcus's_barrier_eV": {"HSE06": "over 2.5", "DD-r²SCAN": "over 2.5", "HISS": "over 2.5", "r²SCAN": 1.73}, "emitted_light_eV": {"HSE06": 1.43, "DD-r²SCAN": 1.47, "HISS": 1.56, "r²SCAN": 1.03}, "its_width_at_0_K_eV": {"HSE06": 0.12, "DD-r²SCAN": 0.12, "HISS": 0.12, "r²SCAN": 0.11}, "absorbed_light_that_frees_the_carrier_eV": {"HSE06": 1.75, "DD-r²SCAN": 1.79, "HISS": 1.88, "r²SCAN": 1.33}, "doubts_on_the_cross_section": "In HSE06 the capture releases over three times its relaxation energy, where one vibration gives far too little, and other routes usually take over. An attractive centre often captures much faster through its hydrogen-like states.", "direct_multiphonon_cross_section_at_300_K_cm²": {"HSE06": "under 1e-24", "DD-r²SCAN": "under 1e-24", "HISS": "under 1e-24", "r²SCAN": "under 1e-24"}, "in_HSE06": {"coupling_eV_per_u½Å": 0.0062, "coupling_taken_at": "Co_Zn(0)", "Sommerfeld_factor_at_300_K": 7.5}}, "agreement_between_methods": {"the_level_lies": {"in the gap's upper half": "HSE06, DD-r²SCAN, HISS and r²SCAN"}, "the_lower_barrier_on_the_curves_is": {"the electron's": "HSE06, DD-r²SCAN, HISS and r²SCAN"}, "the_electron's_capture_is": {"inverted": "HSE06, DD-r²SCAN, HISS and r²SCAN"}, "the_hole's_capture_is": {"inverted": "HSE06, DD-r²SCAN, HISS and r²SCAN"}, "range_of_λ_among_the_hybrids_as_percent_of_its_mean": 1}, "atoms_in_HSE06": {"orbital_that_takes_the_carrier": "By Löwdin's projections at x = 0.5 and one k-point, which can make like atoms differ, it has 83% on Co1 (mostly d) and 7% on Te4 (mostly p), and 1% on the half of the atoms that is furthest from the defect.", "bonds_and_near_distances_that_change_most_Å_from_0_to_-1": ["Te4–Co1 2.629 → 2.582", "Zn1–Te1 2.649 → 2.610", "Zn2–Te3 2.649 → 2.610", "Zn3–Te2 2.649 → 2.610", "Zn4–Te2 2.650 → 2.613", "Zn6–Te3 2.650 → 2.613"], "columns": "atom | place at x = 0, in Å from the defect's middle | move to x = 1, in Å | moments at x = 0 and 1, in μB | Bader charges likewise", "nearest_atoms": ["Co1 | 0.00 0.00 0.00 | -0.08 0.08 -0.08 | 2.60 1.91 | 0.71 0.34", "Te1 | 1.52 1.52 1.51 | -0.03 -0.06 -0.03 | 0.06 0.01 | -0.66 -0.62", "Te2 | 1.51 -1.52 -1.52 | -0.03 0.03 0.06 | 0.06 0.01 | -0.66 -0.62", "Te3 | -1.52 -1.51 1.52 | 0.06 0.03 -0.03 | 0.06 0.01 | -0.66 -0.62", "Te4 | -1.52 1.52 -1.52 | -0.05 0.05 -0.05 | 0.06 0.02 | -0.66 -0.65", "Zn1 | 3.05 0.00 3.05 | -0.02 0.03 -0.02 | 0.01 0.00 | 0.64 0.63", "Zn2 | 0.00 -3.05 3.05 | -0.03 0.02 -0.02 | 0.01 0.00 | 0.64 0.63", "Zn3 | 3.05 -3.05 0.00 | -0.02 0.02 -0.03 | 0.01 0.00 | 0.64 0.63", "Zn4 | 3.05 0.00 -3.06 | -0.03 -0.05 0.04 | 0.01 0.00 | 0.64 0.63", "Zn5 | -3.06 0.00 3.05 | 0.04 -0.05 -0.03 | 0.01 0.00 | 0.64 0.63", "Zn6 | -3.06 -3.05 0.00 | 0.04 0.03 0.04 | 0.01 0.00 | 0.64 0.63"]}, "curves_in_HSE06": {"columns": "x | Q in u½Å | the cell's energy in eV above its own minimum, of Co_Zn(0) | of Co_Zn(-1). Brackets mark a point that the curve leaves out, as one charge's electrons are changing their state there or before it, and a dash one that wasn't obtained.", "points": ["-4.58 | -12.96 | 2.586 | –", "-3.33 | -9.40 | 1.392 | –", "-2.16 | -6.10 | 0.595 | –", "-1.03 | -2.92 | 0.138 | (0.420)", "0.00 | 0.00 | 0.000 | 0.123", "0.25 | 0.71 | 0.008 | 0.070", "0.50 | 1.41 | 0.032 | 0.031", "0.75 | 2.12 | 0.073 | 0.008", "1.00 | 2.83 | 0.130 | 0.000", "2.06 | 5.82 | 0.554 | 0.144", "3.15 | 8.90 | 1.305 | 0.607", "4.24 | 11.99 | 2.382 | 1.404", "5.38 | 15.22 | 3.855 | 2.602"]}, "host_crystal": {"primitive_cell_Å": ["3.0570 -3.0570 0.0000", "-3.0570 0.0000 -3.0570", "3.0570 3.0570 0.0000"], "supercell_matrix": [[-3, -6, -3], [-3, 0, 3], [-3, 0, -3]], "nearest_image_Å": 18.3, "means_over_directions_in_r²SCAN": {"optical_permittivity": 7.84, "static_permittivity": 10.5, "mean_longitudinal_optical_phonon_meV": 25}, "masses_of_one_band_and_valley_in_HSE06": {"electron": {"density_of_states": 0.12, "harmonic_mean": 0.12}, "hole": {"density_of_states": 0.73, "harmonic_mean": 0.23}}}, "run_times": ["HSE06 relaxation and search for lower electronic states in our DFT code, 3 runs (216 atoms): 49 to 136 s each on one H100.", "HSE06 in our DFT code: both charges' relaxations, the points of both curves, and the searches for lower electronic states (216 atoms): 839 s on one H100.", "HSE06 relaxation of the perfect supercell, and band edges in the primitive cell, in our DFT code (216 atoms): 14 s on one H100.", "HSE06 electron–phonon couplings with the band edges in our DFT code (216 atoms): 731 s on one H100.", "DD-r²SCAN in our DFT code: both charges' relaxations, the points of both curves, and the searches for lower electronic states (216 atoms): 1,787 s on one H100.", "DD-r²SCAN relaxation of the perfect supercell, and band edges in the primitive cell, in our DFT code (216 atoms): 34 s on one H100.", "HISS in our DFT code: both charges' relaxations, the points of both curves, and the searches for lower electronic states (216 atoms): 954 s on one H100.", "HISS relaxation of the perfect supercell, and band edges in the primitive cell, in our DFT code (216 atoms): 25 s on one H100.", "r²SCAN in our DFT code: both charges' relaxations, the points of both curves, and the searches for lower electronic states (216 atoms): 9,577 s on 32 vCPUs (Intel Xeon 6975P-C).", "r²SCAN relaxation of the perfect supercell, and band edges in the primitive cell, in our DFT code (216 atoms): 102 s on 32 vCPUs (AMD EPYC 9755)."]}